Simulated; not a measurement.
{"formula": "Ir7Zn", "space_group": "Fm-3m", "property": "relaxed structure and formation energy", "method": {"name": "r²SCAN", "program": "dft", "known_error": "On alloys and other crystals with few anions or none in our tests, it missed measured formation enthalpies by 0.05 eV per atom and volumes by 1.5% on average. Its competing phases and elements may have used any of our builds. Put on one zero, their energies agreed within 0.13 meV per atom in nine of ten, but about one magnetic run in fifty ended in another state."}, "notes": ["A learned potential took the relaxation's first steps, and DFT finished it. No distortion of lower symmetry was looked for, except any that an order of spins or orbitals brings, so the crystal may be unstable against one.", "The values with spin–orbit coupling rest on a further run, with no atom moved. All the others leave it out.", "The hull is built from a list of measured and predicted phases of these elements, in the same method. Most of those were relaxed by a learned potential and then loosely by DFT, which in a few left the potential's cell as it was.", "In our tests the cohesive energies of 22 transition metals missed by 0.4 eV per atom on average, and a compound carries its elements' errors in proportion.", "The states at the Fermi level are averaged over about 0.1 eV.", "A label such as Ir1 counts that element's sites, in the structure's order.", "The formation energy is relative to fcc Ir and hcp Zn.", "Our list of phases has no other structure of this formula, so none was compared."], "structure": {"cell": {"a": 7.674}, "sites": [["Ir", "4a", 0, 0, 0], ["Ir", "24d", 0, 0.25, 0.25], ["Zn", "4b", 0.5, 0.5, 0.5]], "relaxed_in": "r²SCAN", "before_relaxation": {"source": "a calculated one from the Alexandria database", "space_group": "Fm-3m", "cell": {"a": 7.735}, "sites": [["Ir", "4a", 0, 0, 0], ["Ir", "24d", 0, 0.25, 0.25], ["Zn", "4b", 0.5, 0.5, 0.5]]}}, "values": {"formation_energy_eV_per_atom": -0.045, "energy_above_hull_meV_per_atom": 16, "cohesive_energy_eV_per_atom": 6.46, "band_gap_eV": 0.0, "states_at_fermi_level_per_eV_per_atom": 0.75, "unenhanced_sommerfeld_coefficient_mJ_per_K2_per_mol_of_atoms": 1.78, "density_g_per_cm3": 20.74, "volume_Å3_per_atom": 14.12, "magnetic_order": "none", "formation_energy_with_spin_orbit_eV_per_atom": -0.055, "band_gap_with_spin_orbit_eV": 0.0, "states_at_fermi_level_with_spin_orbit_per_eV_per_atom": 0.79, "dimensions_of_bonding": 3, "is_polar": false, "nearest_neighbours_Å": {"Ir–Ir": 2.71, "Ir–Zn": 2.71}, "neighbours": {"Ir1": "12 Ir at 2.71 Å [cuboctahedron]", "Ir2": "10 Ir at 2.71 Å and 2 Zn at 2.71 Å [cuboctahedron]", "Zn": "12 Ir at 2.71 Å [cuboctahedron]"}, "lowest_mixture_of_other_formulas": [{"formula": "Ir3Zn", "space_group": "Imm2", "share_of_atoms": 0.5, "formation_energy_eV_per_atom": -0.122, "structure_is_from": "OQMD"}, {"formula": "Ir", "share_of_atoms": 0.5}], "energy_above_that_mixture_meV_per_atom": 16}, "notes_on_the_results": {"notes": ["The relaxed crystal is itself among the listed phases, one from Alexandria.", "No lower state came from starting with parallel or opposed spins."]}, "run_times": {"relaxation_and_ground_state": ["The learned potential PET-MAD, first guess at the structure, which DFT may not use (8 atoms): 13 s on 4 vCPUs (AMD EPYC).", "r²SCAN single point, 10 runs (8 atoms): from 5 s (7×7×7 k-mesh, light settings) to 11 s (7×7×7 k-mesh, spin-polarised, light settings) on 4 vCPUs (AMD EPYC), summing to 76 s.", "r²SCAN single point (16 atoms, 216 k-points, spin-polarised, light settings): 15 s on 16 vCPUs (AMD EPYC).", "r²SCAN relaxation (8 atoms, 7×7×7 k-mesh, 4 steps): 8 s on 4 vCPUs (AMD EPYC).", "r²SCAN single point with band energies (8 atoms, 432 k-points, bands at 72 k-points): 14 s on 4 vCPUs (AMD EPYC).", "r²SCAN single point with density of states (8 atoms, 6×6×6 k-mesh, 12×12×12 k-mesh for the density of states): 11 s on 4 vCPUs (AMD EPYC).", "r²SCAN+SOC single point with density of states (8 atoms, 6×6×6 k-mesh, 12×12×12 k-mesh for the density of states): 10 s on 16 vCPUs (AMD EPYC).", "Together these used 15 vCPU-minutes."]}}